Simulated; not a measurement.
{"formula": "Ba5BiSbO2", "space_group": "P4/mmm", "property": "Seebeck coefficient against doping and temperature", "of": {"carriers": "electrons"}, "method": {"name": "Boltzmann equation at a constant relaxation time, on r²SCAN's bands with spin–orbit coupling and without rVV10", "program": "The DFT code and BoltzTraP2 26.3.1", "known_error": "In our tests on 18 doped crystals with gaps under 1 eV in r²SCAN, it missed 76 measured coefficients by 24 μV/K in the median, and nine in ten by under 100. Our checks add no k-points between the lines that a note describes, so a value can occasionally be off by several times what they show, above all where many bands cross near an edge, as in a supercell."}, "notes": ["Each mass is that of one parabolic band with as many electrons and the same conductivity or Seebeck coefficient. Those are of the electrons alone, and count the undoped crystal's own among them.", "The values without an axis are for grains of all orientations side by side.", "While one sign of carrier conducts, the coefficient depends on how the relaxation time changes with energy, and not on its length. The second set of values has scattering in proportion to the density of states, which in doped crystals missed measurements by more, nearly always falling short, and sometimes had the wrong sign.", "The highest power factor is sought among the dopings of 10¹⁷ to 10²¹ per cm³ that give the coefficient the carriers' own sign, and leave the Fermi level within 0.5 eV of the gap.", "Doping only moves the Fermi level in the static crystal's bands, which is crude at 10²¹ per cm³. Phonon drag and polarons are left out, and whether the crystal can be so doped or so heated isn't calculated.", "The remaining notes are on the crystal's structure and ground state.", "The ground state's two gaps alone don't show whether spin–orbit coupling has inverted the bands.", "Without spin–orbit coupling, the gap in r²SCAN+rVV10 of a compound of Pb, Bi or Po can be far wider than the real one, as it is in PbTe and Bi₂Te₃.", "With spin–orbit coupling a gap in r²SCAN+rVV10 is usually too narrow, unless the bands are inverted, so it needn't be nearer the real one than the gap without."], "caution": "Some of these results are doubtful; see the notes after them.", "values": {"net_doping_per_cm3": [1e+18, 1e+19, 1e+20, 1e+21], "seebeck_coefficient_microvolt_per_K": {"300 K": [-328, -153, -48, null], "600 K": [-280, -239, -94, null], "900 K": [-85, -235, -134, null]}, "seebeck_coefficient_with_scattering_by_density_of_states_microvolt_per_K": {"300 K": [-267, -98, -17, null], "600 K": [-233, -172, -41, null], "900 K": [-105, -179, -68, null]}, "seebeck_coefficient_by_axis_microvolt_per_K": {"a": {"300 K": [-329, -154, -55, null], "600 K": [-174, -245, -106, null], "900 K": [30, -205, -152, null]}, "c": {"300 K": [-328, -152, -45, null], "600 K": [-348, -236, -87, null], "900 K": [-188, -254, -123, null]}}, "conductivity_over_relaxation_time_1e18_per_ohm_m_s": {"300 K": [0.11, 1.0, 7.4, null], "600 K": [0.13, 0.9, 7.1, null], "900 K": [0.51, 0.94, 6.6, null]}, "conductivity_over_relaxation_time_by_axis_1e18_per_ohm_m_s": {"a": {"300 K": [0.056, 0.52, 4.1, null], "600 K": [0.078, 0.47, 4.0, null], "900 K": [0.37, 0.54, 3.9, null]}, "c": {"300 K": [0.22, 2.1, 14, null], "600 K": [0.24, 1.8, 13, null], "900 K": [0.81, 1.7, 12, null]}}, "undoped_seebeck_coefficient_microvolt_per_K": {"300 K": -33, "600 K": -28, "900 K": -44}, "undoped_seebeck_coefficient_with_scattering_by_density_of_states_microvolt_per_K": {"300 K": 18, "600 K": -41, "900 K": -80}, "undoped_seebeck_coefficient_by_axis_microvolt_per_K": {"a": {"300 K": 275, "600 K": 144, "900 K": 74}, "c": {"300 K": -418, "600 K": -216, "900 K": -159}}, "undoped_conductivity_over_relaxation_time_1e18_per_ohm_m_s": {"300 K": 0.0013, "600 K": 0.091, "900 K": 0.5}, "undoped_conductivity_over_relaxation_time_by_axis_1e18_per_ohm_m_s": {"a": {"300 K": 0.0011, "600 K": 0.071, "900 K": 0.37}, "c": {"300 K": 0.0018, "600 K": 0.13, "900 K": 0.76}}, "undoped_carriers_of_each_sign_per_cm3": {"300 K": 6100000000000000.0, "600 K": 5.2e+17, "900 K": 3.7e+18}, "fermi_level_above_the_conduction_band_bottom_eV": {"300 K": [-0.03, 0.05, 0.22, null], "600 K": [-0.12, 0.0, 0.2, null], "900 K": [-0.14, -0.06, 0.17, null]}, "conductivity_mass_in_electron_masses": {"300 K": [0.25, 0.27, 0.38, null], "600 K": [0.3, 0.31, 0.4, null], "900 K": [0.35, 0.36, 0.43, null]}, "seebeck_mass_in_electron_masses": {"300 K": [0.28, 0.29, 0.35, null], "600 K": [0.31, 0.32, 0.36, null], "900 K": [0.34, 0.34, 0.38, null]}, "highest_power_factor_over_relaxation_time_1e10_W_per_m_K2_s": {"300 K": 2.5, "600 K": 6.7, "900 K": 12}, "doping_at_that_power_factor_per_cm3": {"300 K": 1e+19, "600 K": 5e+19, "900 K": 1e+20}, "seebeck_coefficient_at_that_power_factor_microvolt_per_K": {"300 K": -133, "600 K": -134, "900 K": -132}, "gap_of_these_bands_eV": 0.33}, "structure": {"cell": {"a": 5.344, "c": 10.566}, "sites": [["Ba", "1a", 0, 0, 0], ["Ba", "4i", 0, 0.5, 0.2788], ["Bi", "1d", 0.5, 0.5, 0.5], ["Sb", "1c", 0.5, 0.5, 0], ["O", "2g", 0, 0, 0.2408]], "relaxed_in": "r²SCAN+rVV10", "starting_structure": "a calculated one from the Alexandria database"}, "ground_state": {"method": "r²SCAN+rVV10", "program": "dft", "energy_above_hull_meV_per_atom": 54, "magnetic_order": "none"}, "notes_on_the_results": {"notes": ["The undoped crystal's own electrons and holes change the coefficient by 10 μV/K or more up to 10¹⁸ per cm³ at 600 K and up to 10¹⁹ at 900 K, and the second set's often at heavier doping and lower temperature too. Those values hang on the gap, and on giving electrons and holes the same relaxation time. r²SCAN usually makes a gap too narrow. HSE06 gives these bands a gap of 0.52 eV.", "The bands have a gap of 0.33 eV, against a gap of 0.59 eV without spin–orbit coupling.", "Within 0.3 eV of their bottom, the conduction bands have minima at Γ (one valley).", "The sums count the calculated bands' states within 1.2 eV of the band edges, with BoltzTraP2's limit on the Fermi function's argument (fd._FD_XMAX) set to 60. For the second set, our script finds the mean squared velocity at each energy in bins of 0.005 meV, on up to eight randomly shifted k-meshes.", "BoltzTraP2 interpolated the bands from 366 k-points that symmetry leaves distinct, and misses further points near the edges by about 1 meV. The crystal's lattice planes lie up to 10.6 Å apart, so each k-point near a band edge was put on a line of 16 across the zone, at right angles to those planes. As a check, the sums were repeated with lines of half as many, and with a Fourier series that is smoother from one line to the next, each time with other random shifts. That changes the given tables of Seebeck coefficients and conductivities by 3% or less, with a coefficient's size taken as at least 86 μV/K and at most 500.", "The undoped values hang on the gap, and the coefficient above all on the assumption that electrons and holes have the same relaxation time. At 300 K the two sets disagree even in its sign, so the bands alone don't settle it. At 300 K they hold only for a perfect crystal, since a real one's defects can outnumber so few carriers.", "A null Seebeck coefficient at one doping is where the Fermi level would lie over 0.5 eV beyond the gap, which wasn't calculated."]}, "run_times": {"this_property": ["r²SCAN single point, 2 runs (9 atoms): 7 s (36 k-points) and 16 s (128 k-points) on 4 vCPUs (AMD EPYC).", "r²SCAN single point with band energies, 2 runs (9 atoms, 64 k-points): 10 s (bands at 3 k-points) and 23 s (bands at 63 k-points) on 4 vCPUs (AMD EPYC).", "r²SCAN+SOC single point with band energies, 4 runs (9 atoms, 64 k-points): from 10 s (bands at 8 k-points) to 27 s (bands at 24 k-points) on 16 vCPUs (Intel Xeon), summing to 68 s.", "r²SCAN+SOC single point with band energies, 2 runs (9 atoms, 64 k-points, bands at 153 k-points): 50 to 83 s each on 16 vCPUs (Intel Xeon).", "BoltzTraP2, band interpolation and Boltzmann transport, 3 runs (9 atoms, 8 bands): from 8 s (218 irreducible k-points) to 14 s (366 irreducible k-points) on 4 vCPUs (AMD EPYC), summing to 33 s.", "BoltzTraP2, band interpolation and search for valleys (9 atoms, 8 bands, 66 irreducible k-points): 5 s on 4 vCPUs (AMD EPYC).", "Together these used 60 vCPU-minutes."]}}